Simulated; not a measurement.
{"formula": "HoRh4B4", "space_group": "P4_2/nmc", "property": "optical response and colour of a metal", "method": {"name": "r²SCAN", "program": "our DFT code", "known_error": "In our tests on 21 metals, its reflectance near 633 nm missed the measured one by 4 percentage points in the median, but by 19 to 28 in copper, TiN and AuAl₂, and in an earlier test by 38 in VN."}, "notes": ["The spectrum is that of independent particles, without local fields or spin–orbit coupling. The free electrons' damping isn't calculated, but taken as 0.1 eV. The transitions between bands are smeared by 0.1 eV, and their lifetimes, which would smooth peaks and dips, are left out.", "A reflectance is a flat surface's at normal incidence, and the colour is that of its mirror reflection in daylight. They and ε are means over polarisations. The film is free-standing and has that mean ε, and the sunlight is AM1.5G. The sphere is far smaller than the wavelength, and a value for a range is a mean over photon energy. The dip is the lowest clear local minimum from 390 to 750 nm, and its place is only rough.", "The lowest plasmon is taken as the first energy at which ε₁ rises through zero with an ε₂ under 2, or under 5 if that zero is sharp. The strongest peak of energy loss can lie far higher. Over 8 eV ε₁ often grazes zero, so the plasmon can be many eV wide, and another zero could have counted. Its energy hasn't been tested against measurement."], "values": {"unscreened_plasma_energy_of_free_electrons_eV": 3.73, "least_unscreened_plasma_energy_over_polarisations_eV": 3.2, "polarisation_of_plasmon_and_onset": "across c", "lowest_plasmon_eV": 17.88, "interband_onset_eV": null, "reflectance_percent": {"450 nm": 53, "550 nm": 51, "633 nm": 54, "650 nm": 55}, "permittivity_at_633_nm": {"ε1": -0.39, "ε2": 20}, "dip_in_reflectance": {"wavelength_nm": 500, "reflectance_percent": 48}, "interband_ε2": {"0.5 eV": 51, "0.75 eV": 40, "1 eV": 25, "1.25 eV": 27, "1.5 eV": 27, "2 eV": 19, "3 eV": 16, "5 eV": 8.7}, "plasmonic_quality_−ε1/ε2_at_633_nm": 0.02, "colour_CIELAB": {"L*": 77, "a*": 3, "b*": -1, "C*": 3}, "sunlight_absorbed_by_an_opaque_piece_percent": 44, "daylight_through_a_10_nm_film_percent": 24, "width_of_hyperbolic_range_eV": 0.0, "absorption_of_a_small_sphere_in_water_um2_per_um3": {"400 to 700 nm": 14, "700 to 1350 nm": 5.1}, "mean_interband_ε2_from_800_to_2500_nm": 32}, "structure": {"origin_choice": 2, "cell": {"a": 5.3, "c": 7.398}, "sites": [["Ho", "2a", 0.75, 0.25, 0.75], ["Rh", "8g", 0.25, 0.5015, 0.6041], ["B", "8g", 0.25, 0.0801, 0.8995]], "relaxed_in": "r²SCAN", "starting_structure": "a calculated one from the Materials Project"}, "ground_state": {"method": "r²SCAN", "program": "our DFT code", "energy_above_hull_meV_per_atom": 16, "magnetic_order_without_4f_moments": "none"}, "notes_on_the_results": {"notes": ["Our DFT code found the electrons' ground state again for the spectrum, with its own PAW datasets, at the structure that an earlier build had relaxed. The spectrum's ε₁ includes, at each photon energy, the part from the empty bands above those that are summed, and from the atoms' cores where their datasets allow that.", "The free electrons' plasma energy is 3.73 eV (4.0 across c and 3.2 along c). The plasmon is given for light polarised across c, where the crystal conducts best. That polarisation's ε₁ first rises through zero at 1.21 eV, but with an ε₂ of 23 that is too damped to count as a plasmon. The lowest zero that is sharp, or has little loss, is the plasmon at 17.88 eV.", "For light polarised across c, the ε₂ of the transitions between bands is already over 1 at 0.3 eV, the lowest energy that is looked at, so no onset is given. A clear window, in which it stays under 1 just above the plasmon, is looked for only where the plasmon lies under 5 eV.", "At 633 nm, by axis, ε is 0.40 + 18i across c and −2.0 + 24i along c. Depending on the polarisation, it reflects 51% across c and 58% along c, a contrast of 7 points.", "The absorption of a small sphere of it in water has no strong, clear peak between 0.5 and 5 eV, but rises to 41 μm² per μm³ by 5 eV. The sphere's plasmon needs ε₁ near −3.5 and a small ε₂.", "From 0.87 eV to 1.20 eV, ε₁ is negative for one polarisation and positive for another, and that is the widest of several such stretches. But to count as hyperbolic it has to be larger in size than ε₂ in both, and no such range is 0.05 eV wide. Within that stretch it comes nearest at 1.00 eV, where ε is −8.5 + 25i across c and 9.5 + 27i along c.", "The 4f electrons of Ho are held in the core, so their absorption is missing.", "ε₁ only grazes zero at the plasmon of 17.88 eV, so a small change in ε₁ would remove that crossing. At energies just above the plasmon it stays under 0.03, and it turns negative again at 18.03 eV. Its widest positive stretch after that is from 21.99 eV to the spectrum's end, at 24.00 eV.", "The remaining notes are on the crystal's structure and ground state.", "Ho is calculated as trivalent, with its 4f electrons held in the core, so their moment and levels are left out. For the structure and ground state, its PAW file is pslibrary's, regenerated with an added f projector that was set by agreement with VASP."]}, "run_times": {"this_property": ["Our DFT code, r²SCAN single point with independent-particle optics (18 atoms, 256 k-points, 120 empty bands, k·p interpolation between the k-points): 35 s on 16 vCPUs (Intel Xeon)."]}}